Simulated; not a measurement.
{"formula": "Zn2BrCl3", "space_group": "Pmm2", "property": "orbital make-up of the electronic states", "method": {"name": "r²SCAN+rVV10, with Löwdin's projections of the states", "program": "our DFT code", "known_error": "In our tests on 61 crystals, our DFT code and VASP agreed within 0.05 eV on a centre and 1 point on a share nine times in ten, but another choice of orbitals often changes a share by 10 to 60% of itself, and typically moves a centre by 0.1 eV, or by 0.3 for an early metal's d and 0.7 for a metal's p."}, "notes": ["Our DFT code projects the states on free atoms' orbitals, made orthogonal by Löwdin's method, and our own script averages over energy, so counts and shares are approximate.", "A shell's centre is the mean energy of the middle 80% of its filled states, over all its element's atoms, and its marks are the means around their 10% and 90% points. Its count includes its share of the bonds, so a formally empty shell has one too.", "In our tests against measurement (in arXiv:1505.05245 and arXiv:2007.11150), r²SCAN put the d states of Zn and Cd 1.6 to 3.2 eV too high.", "Energies are from the valence-band top, and states are counted down to −17 eV. A shell may have gaps between its marks, so its centre is a mean and needn't be a level. Weight in a distant band can pull a mark far out, and the centre too.", "The shares of the highest filled and the lowest empty state are means over any states that are degenerate with them. Those within 0.3 eV can differ, since a flatter band nearby can outweigh that state.", "These states are calculated without spin–orbit coupling, which would split Br 4p.", "The remaining notes are on the crystal's structure and ground state.", "The gap of a halide in r²SCAN+rVV10 is typically 25 to 35% too narrow, by our tests."], "caution": "Some of these results are doubtful; see the notes after them.", "values": {"filled_shells": {"Zn 3d": {"electrons_per_atom": 10.0, "centre_eV": -5.79, "lower_mark_eV": -6.2, "upper_mark_eV": -4.6}, "Br 4p": {"electrons_per_atom": 5.6, "centre_eV": -1.81, "lower_mark_eV": -4.4, "upper_mark_eV": -0.5}, "Cl 3p": {"electrons_per_atom": 5.6, "centre_eV": -2.46, "lower_mark_eV": -5.1, "upper_mark_eV": -1.2}}, "shares_within_0.3_eV_of_the_valence_band_top_percent": {"Br 4p": 91, "Cl 3p": 6, "Zn 3d": 2, "the rest": 1}, "shares_within_0.3_eV_of_the_conduction_band_bottom_percent": {"Cl 3p": 13, "Br 4p": 5, "the rest": 83}, "shares_of_the_highest_filled_state_percent": {"Br 4p": 99, "Zn 3d": 1}, "shares_of_the_lowest_empty_state_percent": {"Cl 3p": 11, "Br 4p": 4, "the rest": 85}}, "structure": {"cell": {"a": 3.69, "b": 3.735, "c": 10.734}, "sites": [["Zn", "1a", 0, 0, 0], ["Zn", "1d", 0.5, 0.5, 0.4847], ["Br", "1b", 0, 0.5, 0.8594], ["Cl", "1b", 0, 0.5, 0.3607], ["Cl", "1c", 0.5, 0, 0.125], ["Cl", "1c", 0.5, 0, 0.6073]], "relaxed_in": "r²SCAN+rVV10", "starting_structure": "a calculated one from the Open Quantum Materials Database"}, "ground_state": {"method": "r²SCAN+rVV10", "program": "our DFT code", "energy_above_hull_meV_per_atom": 4, "magnetic_order": "none"}, "notes_on_the_results": {"notes": ["The rest of the states lies in shells that aren't named, such as most elements' outer s, or in no orbital, as between the atoms. At the conduction-band bottom it is so large that the named shells are a poor description. Most metals' empty p shells aren't projected on, so their neighbours' counts and shares take in part of that weight."]}, "run_times": {"this_property": ["Our DFT code, r²SCAN+rVV10 single point with density of states (6 atoms, 147 k-points, 1,350-point k-mesh for the density of states): 25 s on 16 vCPUs (Intel Xeon)."]}}